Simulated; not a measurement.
{"formula": "MgZr4Zn3", "space_group": "P4/mmm", "property": "relaxed structure and formation energy", "method": {"name": "r²SCAN", "program": "dft", "known_error": "On alloys and other crystals with few anions or none in our tests, it missed measured formation enthalpies by 0.05 eV per atom and volumes by 1.5% on average. Its competing phases and elements may have used any of our builds. Put on one zero, their energies agreed within 0.13 meV per atom in nine of ten, but about one magnetic run in fifty ended in another state."}, "notes": ["A learned potential took the relaxation's first steps, and DFT finished it. No distortion of lower symmetry was looked for, except any that an order of spins or orbitals brings, so the crystal may be unstable against one.", "The hull is built from a list of measured and predicted phases of these elements, in the same method. Most of those were relaxed by a learned potential and then loosely by DFT, which in a few left the potential's cell as it was.", "In our tests the cohesive energies of 22 transition metals missed by 0.4 eV per atom on average, and a compound carries its elements' errors in proportion.", "The states at the Fermi level are averaged over about 0.1 eV.", "A label such as Zn1 counts that element's sites, in the structure's order.", "The formation energy is relative to hcp Mg, ω-Zr (lower in r²SCAN than its usual form) and hcp Zn.", "Our list of phases has no other structure of this formula, so none was compared."], "structure": {"cell": {"a": 4.753, "c": 6.762}, "sites": [["Mg", "1a", 0, 0, 0], ["Zr", "4i", 0, 0.5, 0.257], ["Zn", "1b", 0, 0, 0.5], ["Zn", "1c", 0.5, 0.5, 0], ["Zn", "1d", 0.5, 0.5, 0.5]], "relaxed_in": "r²SCAN", "before_relaxation": {"source": "a calculated one from the Alexandria database", "space_group": "P4/mmm", "cell": {"a": 4.783, "c": 6.771}, "sites": [["Mg", "1a", 0, 0, 0], ["Zr", "4i", 0, 0.5, 0.2568], ["Zn", "1b", 0, 0, 0.5], ["Zn", "1c", 0.5, 0.5, 0], ["Zn", "1d", 0.5, 0.5, 0.5]]}}, "values": {"formation_energy_eV_per_atom": -0.199, "energy_above_hull_meV_per_atom": 49, "cohesive_energy_eV_per_atom": 3.81, "band_gap_eV": 0.0, "states_at_fermi_level_per_eV_per_atom": 0.23, "unenhanced_sommerfeld_coefficient_mJ_per_K2_per_mol_of_atoms": 0.55, "density_g_per_cm3": 6.36, "volume_Å3_per_atom": 19.1, "magnetic_order": "none", "dimensions_of_bonding": 3, "is_polar": false, "nearest_neighbours_Å": {"Zr–Zn": 2.89, "Mg–Zr": 2.94}, "neighbours": {"Mg": "8 Zr at 2.94 Å and 6 Zn (4 at 3.36 and 2 at 3.38 Å)", "Zr": "6 Zn (4 at 2.89 and 2 at 2.94 Å), 2 Mg at 2.94 Å and 6 Zr (1 at 3.29, 4 at 3.36 and 1 at 3.48 Å)", "Zn1": "8 Zr at 2.89 Å, 4 Zn at 3.36 Å and 2 Mg at 3.38 Å", "Zn2": "8 Zr at 2.94 Å and 4 Mg at 3.36 Å", "Zn3": "8 Zr at 2.89 Å [cube]"}, "lowest_mixture_of_other_formulas": [{"formula": "ZrZn", "space_group": "Pm-3m", "share_of_atoms": 0.75, "formation_energy_eV_per_atom": -0.322, "structure_is_from": "the Materials Project"}, {"formula": "MgZr", "space_group": "P4/nmm", "share_of_atoms": 0.25, "formation_energy_eV_per_atom": -0.023, "structure_is_from": "OQMD"}], "energy_above_that_mixture_meV_per_atom": 49}, "notes_on_the_results": {"notes": ["No lower state came from starting with parallel spins.", "It has no gap, as the valence and conduction bands overlap, by at least 0.60 eV."]}, "run_times": {"relaxation_and_ground_state": ["The learned potential PET-MAD, first guess at the structure, which DFT may not use (8 atoms): 15 s on 4 vCPUs (AMD EPYC).", "r²SCAN single point, 5 runs (8 atoms): from 8 s (216 k-points, light settings) to 13 s (64 k-points, spin-polarised) on 4 vCPUs, summing to 56 s.", "r²SCAN relaxation (8 atoms, 256 k-points, 4 steps): 9 s on 4 vCPUs (AMD EPYC).", "r²SCAN single point with band energies, 3 runs (8 atoms, 256 k-points): from 9 s (bands at 6 k-points) to 15 s (bands at 157 k-points) on 4 vCPUs (Intel Xeon), summing to 34 s.", "r²SCAN single point with band energies (8 atoms, 256 k-points, bands at 443 k-points): 9 s on 16 vCPUs (AMD EPYC).", "Together these used 10 vCPU-minutes."]}}